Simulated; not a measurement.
{"material": "A free film of polar orthorhombic (Pca2₁) Hf0.5Zr0.5O2 with (011) faces, 8 layers of cations thick, at its crystal's own lattice, with 1 × (O added as a peroxide) on each face of the cell", "series": ["A free film of polar orthorhombic (Pca2₁) Hf0.5Zr0.5O2 with (011) faces, 8 layers of cations thick, at its crystal's own lattice, with both faces ended alike. What changes is the ending.", "A free film of a compound in the phase polar orthorhombic (Pca2₁) with (011) faces, 8 layers of cations thick, at its crystal's own lattice, with 1 × (O added as a peroxide) on each face of the cell. What changes is the compound.", "A free film of Hf0.5Zr0.5O2 with faces that come from the fluorite cube's {110}, 8 layers of cations thick, at its crystal's own lattice, with 1 × (O added as a peroxide) on each face of the cell. What changes is the phase and its face.", "A free film of polar orthorhombic (Pca2₁) Hf0.5Zr0.5O2 with (011) faces, 8 layers of cations thick, at its crystal's own lattice, with n × (O added as a peroxide) on each face of the cell. What changes is the number n."], "method": "Plane-wave PAW DFT in VASP 6.6.1, with static nuclei and a 600 eV cutoff, on a neutral periodic film of Zr8Hf8O34 with 14 Å of vacuum and a dipole correction. It was cut from the crystal's r²SCAN+rVV10 structure (indexed on a cell of 5.248, 5.039 and 5.061 Å at 90.0°, 90.2° and 90.0°), with a face of 5.248 × 7.142 Å at 89.9°. Hf and Zr fill alternate planes, which cross the film. Energies are on a 2×1 k-mesh that is shifted off Γ. Levels are on a 2×2 one with Γ, which can miss a band's edge, and so are HSE06's energies, as differences from r²SCAN+rVV10's. One-shot HSE06 is HSE06's energy and levels on r²SCAN+rVV10's orbitals, without self-consistency. There is no vibrational energy, substrate or electrode. The learned potential PET-MAD, with an electrostatic term of ours, relaxed 1152 arrangements of a face on 2 cuts of the crystal, with the inside held, and then 100 whole films. It also relaxed 2 starts made from the forms that like films take at another thickness or strain, in a smaller cell or in a like compound, or from its own with Hf and Zr exchanged. With steps from PET-MAD, r²SCAN+rVV10 relaxed 10 structures, and this is the lowest. The others ended +0.00, +0.08, +0.16, +0.45, +0.45, +0.46, +0.46, +0.85 and +0.86 eV from it. One that only DFT keeps may have little or no barrier against leaving its phase. No larger cell was searched, and no other phase unless this film or a like one fell into it. Every atom was free, with no symmetry. The other functionals' values are single points on that structure and on its crystal's. By our own marks, a film keeps its phase if at most a twentieth of its middle layers' bonds break, as few are new, and as vectors they lie within 0.35 Å of the crystal's on average. A bond that moves by over 1.2 Å counts as broken.", "known_errors": ["We have no measured energy for this sort of ending.", "The crystals' ionisation energies in HSE06, one-shot or self-consistent, against 9 from photoemission on oxides and GaN: 7% off on average (our mark is 10%), and 3 are too large in size; the changes between them are 71% off (mark 50%), and 24 of 27 go the right way. This missed our marks.", "A search with twice the effort, from another seed, found a lower form, by over 0.02 J/m², in 3 of 34 films with an ending or moved ions that keep their phase. The largest gain was 0.09 J/m², or 8% of their mean surface energy.", "The records give the forms so found, but a film with no such start may have missed as much.", "In PBEsol, Quantum ESPRESSO's energies for each area differ from VASP's by 1.1% on average, in 82 of our bare films.", "On average over the 306 of our bare Hf0.5Zr0.5O2 films that had both, one-shot HSE06 differs from self-consistent HSE06 by 0.2% in the energy for each area, +0.05 eV (+0.6%) in the ionisation energy and +0.13 eV (+2.4%) in the gap."], "doubts": ["Some of these results are doubtful; see the notes after them."], "thickness_at_the_crystal's_density_nm": 1.43, "r²SCAN+rVV10_phase": "Of the 81 bonds that its middle has as cut, it has broken 9, and it has made 9 new. As vectors they lie 0.64 Å from the crystal's. The coordination there is 6.3. So it has left its phase, as it was cut. Of the compound's crystals that we calculated, each turned and strained to fit, the nearest to its middle is tetragonal (P4₂/nmc), with the atoms a root-mean-square 0.24 Å off, and the next is non-polar orthorhombic (Pbcn), at 0.46 Å. That is no close fit.", "energies": {"about": "The film's energy over that of its crystal and the gases, for the area of its two faces, so it's their mean. The cell takes up 1 O2, as free molecules at 0 K.", "excess_energy_J_per_m2": {"r²SCAN+rVV10": 1.688, "r²SCAN": 1.454, "PBEsol": 1.272, "LDA": 1.387, "one-shot HSE06": 1.349, "HSE06": 1.338, "spread_as_percent_of_the_main_value": 25}, "the_compound's_usual_phase": "monoclinic (P2₁/c)", "the_film's_energy_over_that_phase's_crystal_and_the_gases_meV_per_cation": {"r²SCAN+rVV10": 532.3, "r²SCAN": 479.8, "PBEsol": 427.3, "LDA": 449.0, "one-shot HSE06": 460.7, "HSE06": 457.8}, "its_own_crystal's_part_of_that_meV_per_cation": {"r²SCAN+rVV10": 38.7, "r²SCAN": 54.6, "PBEsol": 55.2, "LDA": 43.3, "one-shot HSE06": 66.1, "HSE06": 66.5}, "coverage": "2.67 × (O added as a peroxide) per nm²", "energy_of_the_change_from_the_bare_film_eV": {"for": "each (O added as a peroxide)", "r²SCAN+rVV10": -0.811, "r²SCAN": -0.757, "PBEsol": -0.889, "LDA": -1.148, "one-shot HSE06": -0.67, "HSE06": -0.686, "methods_agree_on_the_sign": "yes"}}, "r²SCAN+rVV10_stress": {"about": "The film's stress beyond its crystal's, as the mean of its two faces. It's positive where a face would shrink, and x is along the cell's first axis.", "excess_stress_N_per_m": {"xx": -4.56, "yy": 5.93, "xy": 0.17}}, "r²SCAN+rVV10_polarisation": {"the_crystal's_bound_charge_by_formal_charges": "0.91 e on each face of the cell (39 μC/cm²), positive on the bottom"}, "levels_eV": {"the_top's_vacuum_over_the_bottom's": {"r²SCAN+rVV10": -0.01, "r²SCAN": -0.01, "PBEsol": -0.01, "LDA": -0.01, "HSE06": -0.01}, "about_the_edges": "Against the vacuum beside each face. The film's own edges are its last filled and first empty levels, wherever in the film they lie.", "the_film's_own_edges": {"r²SCAN+rVV10": {"top": {"ionisation_energy": 6.44, "electron_affinity": 2.28}, "bottom": {"ionisation_energy": 6.45, "electron_affinity": 2.29}, "gap": 4.16}, "one-shot HSE06": {"top": {"ionisation_energy": 7.32, "electron_affinity": 1.75}, "bottom": {"ionisation_energy": 7.32, "electron_affinity": 1.76}, "gap": 5.57}, "HSE06": {"top": {"ionisation_energy": 7.28, "electron_affinity": 1.82}, "bottom": {"ionisation_energy": 7.29, "electron_affinity": 1.82}, "gap": 5.46}}, "a_triplet's_energy_over_this_state_in_r²SCAN+rVV10": "about 3.7. "}, "r²SCAN+rVV10_structure": {"about": "Coordinations are Hoppe's effective ones, with their weighted bond lengths. An anion's charge is Bader's, with its hydrogens'. A face's anions are those down to 1.2 Å under its outer layer of cations.", "space_group_within_0.05_A": "P-1", "its_cut_leaves_two_like_faces": false, "the_crystal": {"coordination": 6.8, "bond_A": 2.139, "bader_charge_e": 2.67, "anions": ["4 O on 3 cations at 2.11 Å, -1.33 e", "4 O on 4 cations at 2.18 Å, -1.34 e"]}, "layers_of_cations_from_the_top": {"coordination": [5.8, 6.9, 6.2, 6.4, 6.4, 6.2, 6.9, 5.8], "bond_A": [2.086, 2.161, 2.112, 2.124, 2.124, 2.112, 2.16, 2.086], "bader_charge_e": [2.61, 2.65, 2.65, 2.66, 2.66, 2.65, 2.65, 2.61]}, "spacings_between_them_A": [1.149, 2.501, 1.273, 2.408, 1.273, 2.501, 1.149], "their_changes_from_the_crystal's_percent": [-35.3, 39.4, -28.3, 34.2, -28.4, 39.4, -35.3], "each_face's_anions_and_any_foreign_ones_inside": {"top": ["3 O on 3 cations at 2.11 Å, -1.30 e", "2 O of a peroxide on 2 cations at 2.21 Å, -0.69 e"], "bottom": ["3 O on 3 cations at 2.11 Å, -1.30 e", "2 O of a peroxide on 2 cations at 2.21 Å, -0.69 e"]}, "cell_A": [[5.248, 0.0, 0.0], [0.018, 7.142, 0.0], [0.0, 0.0, 27.7]], "fractional_positions": {"O": "0.5925 0.8619 0.7474; 0.5925 0.0677 0.7473; 0.0345 0.4712 0.7358; 0.5086 0.4697 0.7317; 0.1051 0.9659 0.7307; 0.9745 0.2225 0.6707; 0.9797 0.7134 0.6693; 0.4914 0.2146 0.6639; 0.4954 0.7228 0.6639; 0.7010 0.9715 0.6034; 0.6996 0.4655 0.6023; 0.2146 0.9707 0.5974; 0.2198 0.4659 0.5973; 0.1298 0.7201 0.5357; 0.1369 0.2161 0.5345; 0.6556 0.2147 0.5318; 0.6508 0.7228 0.5316; 0.8447 0.9643 0.4685; 0.8398 0.4724 0.4682; 0.3585 0.4709 0.4655; 0.3658 0.9670 0.4644; 0.2756 0.2212 0.4028; 0.2809 0.7164 0.4027; 0.7960 0.2215 0.3978; 0.7945 0.7157 0.3966; 0.0002 0.9640 0.3362; 0.0042 0.4728 0.3362; 0.5160 0.9736 0.3308; 0.5212 0.4645 0.3294; 0.3907 0.7212 0.2694; 0.9870 0.2174 0.2685; 0.4611 0.2158 0.2643; 0.9034 0.6194 0.2527; 0.9035 0.8251 0.2526", "Zr": "0.2577 0.2330 0.7217; 0.7790 0.9673 0.6813; 0.4125 0.7202 0.5894; 0.9380 0.4673 0.5432; 0.5576 0.2197 0.4568; 0.0829 0.9669 0.4107; 0.7170 0.7197 0.3187; 0.2379 0.4541 0.2784", "Hf": "0.2592 0.7033 0.7208; 0.7672 0.4692 0.6781; 0.4164 0.2158 0.5895; 0.9318 0.9695 0.5438; 0.5637 0.7176 0.4563; 0.0792 0.4712 0.4106; 0.7282 0.2179 0.3220; 0.2364 0.9837 0.2793"}}, "notes_on_the_results": {"doubts": ["This film has left the phase that it was cut from, so its values are those of what it became, and its energy for each area isn't that phase's surface energy. ", "The bare film that its change counts from is only metastable, 0.35 J/m² over one that has left the phase, in r²SCAN+rVV10."]}, "run_times": ["a crystal's r²SCAN+rVV10 relaxation in VASP, with steps from PET-MAD, 5 runs (12 to 24 atoms): 246 to 776 s each on 16 vCPUs (AMD EPYC, Intel Xeon).", "a search of the faces with the learned potential PET-MAD, 6 runs (48 to 50 atoms): 416 to 866 s each on 16 vCPUs (AMD EPYC, Intel Xeon).", "a film's r²SCAN+rVV10 relaxation in VASP, with steps from PET-MAD, 24 runs (48 to 50 atoms): 375 to 2,193 s each on 16 vCPUs (AMD EPYC, Intel Xeon).", "relaxations with the learned potential PET-MAD, 4 runs (48 to 50 atoms): 46 to 83 s each on 8 vCPUs (AMD EPYC, Intel Xeon).", "a film's single points in VASP, in r²SCAN+rVV10, r²SCAN, PBEsol and the LDA, with Bader's charges by critic2, 2 runs (48 to 50 atoms): 595 to 789 s each on 16 vCPUs (Intel Xeon).", "a film's r²SCAN+rVV10 single point in VASP, as a triplet (50 atoms): 1,066 s on 16 vCPUs (AMD EPYC).", "a film's one-shot HSE06 single point in VASP, after one in r²SCAN+rVV10, 2 runs (48 to 50 atoms): 780 to 1,131 s each on 16 vCPUs (AMD EPYC, Intel Xeon).", "a film's HSE06 single point in VASP, after one in r²SCAN+rVV10, 2 runs (48 to 50 atoms): 4,811 to 5,035 s each on 32 vCPUs (AMD EPYC).", "a crystal's single points in VASP, in r²SCAN+rVV10, r²SCAN, PBEsol and the LDA, with Bader's charges by critic2 (12 atoms): 135 s on 8 vCPUs (AMD EPYC).", "a crystal's one-shot HSE06 single point in VASP, after one in r²SCAN+rVV10, 3 runs (12 atoms): 174 to 210 s each on 8 vCPUs (AMD EPYC).", "a crystal's HSE06 single point in VASP, after one in r²SCAN+rVV10, 3 runs (12 atoms): 929 to 1,441 s each on 32 vCPUs (AMD EPYC).", "a crystal's single points in VASP, in r²SCAN+rVV10, r²SCAN, PBEsol and the LDA, with Bader's charges by critic2, 2 runs (12 atoms): 169 to 322 s each on 16 vCPUs (AMD EPYC).", "a molecule's r²SCAN+rVV10 relaxation in VASP, with steps from PET-MAD, and its single points in the other functionals (2 atoms): 832 s on 16 vCPUs (AMD EPYC)."]}